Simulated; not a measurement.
{"formula": "SrPdIn4", "space_group": "Cmcm", "property": "dilute substitutional solute", "of": {"solute": "Al"}, "method": {"name": "r²SCAN supercell, relaxed in a fixed cell and corrected for its strain", "program": "dft", "known_error": "In pure non-magnetic metals, plain r²SCAN missed 22 measured heats of solution by 0.13 eV on average and up to 0.5, 32 changes of volume by 0.6 Å³ and up to 3.8, with transition metals' the worst, and 18 bindings with a vacancy by 0.07 eV and up to 0.2, and all three heats at saturation were 0.3 to 0.7 eV too high; no compound was checked."}, "notes": ["One atom of Al took the place of one of In or Pd or Sr in a supercell of 48 atoms that repeats every 11.0 Å, and the atoms were relaxed in the fixed cell. Each of five unlike sites was calculated.", "An element's sites are numbered in the order in which the structure lists them."], "structure": {"cell": {"a": 4.583, "b": 17.196, "c": 7.516}, "sites": [["Sr", "4c", 0, 0.3766, 0.25], ["Pd", "4c", 0, 0.7251, 0.25], ["In", "4a", 0, 0, 0], ["In", "4c", 0, 0.5697, 0.25], ["In", "8f", 0, 0.1851, 0.0511]], "relaxed_in": "r²SCAN", "starting_structure": "a calculated one from the Materials Project"}, "values": {"replaces": "In", "site": ["In", "8f", 0, 0.1851, 0.0511], "heat_of_solution_from_its_element_eV": -0.07, "chemical_potential_of_the_replaced_atom_for_that_heat_from_its_element_eV": -0.16, "heat_of_solution_at_saturation_eV": 0.64, "change_of_volume_Å3_per_solute_atom": -7.0}, "ground_state": {"method": "r²SCAN", "program": "dft", "energy_above_hull_meV_per_atom": 2, "magnetic_order": "none"}, "notes_on_the_results": {"notes": ["Its heat of solution on In3 is −0.07 eV, counted from fcc Al (space group Fm-3m), so dissolving it gives off heat. That is for the growth of the host that favours the solute most, with a chemical potential, counted from the element at 0 K, of −0.16 eV for In, in equilibrium with solid Pd₂In₃ from the Materials Project and solid Pd₃In₇ from the Materials Project. The heat would be 0.16 eV on In2, 0.31 eV on Pd, 0.45 eV on In1 and 1.45 eV on Sr, in the growth that favours each. At saturation the heat on In3 is 0.64 eV, with chemical potentials, counted from the elements at 0 K, of −0.71 eV for Al and −0.16 eV for In, in equilibrium with solid Pd₂In₃ from the Materials Project, solid Pd₃In₇ from the Materials Project and solid PdAl from the Materials Project. The higher the heat at saturation, the less dissolves.", "With the Al on In3, relaxing moves the nearest atoms: 3 Pd by 0.12 Å inwards on average; 2 In by 0.04 Å inwards on average. The Al ends 0.20 Å off the site, and as nearest neighbours has 3 Pd at 2.56 to 2.64 Å and 4 In at 2.90 to 3.34 Å. By the cell's stress and the host's bulk modulus, each atom of Al would shrink the crystal by 7.0 Å³, or 28% of a mean atom's volume. This state has no moments, and no run started with one on the solute.", "On In2 the Al would change the volume by −6.3 Å³, and has 1 Pd at 2.46 Å and 4 In at 3.12 Å. On Pd it would change the volume by +8.6 Å³, and has 7 In at 2.79 to 2.91 Å. On In1 it would change the volume by −6.1 Å³, and has 8 In at 3.10 to 3.75 Å and 4 Sr at 3.65 Å. On Sr it would change the volume by −7.8 Å³, ends 0.97 Å off the site, and has 2 Pd at 2.63 Å and 4 In at 2.96 to 3.12 Å.", "No site between the atoms was calculated. Each cell was relaxed again after the Al had been pushed 0.3 Å off its place, so that no symmetry could hold it. That gained no more than 0.02 eV. A lower form may still have been missed. Zero-point motion and the entropy of vibrations are left out."]}, "run_times": {"this_property": ["Choice of a supercell: 3 s on 16 vCPUs (AMD EPYC).", "r²SCAN single point (12 atoms, 560 k-points): 5.7 min on 4 vCPUs (AMD EPYC).", "r²SCAN single point, 12 runs: from 33 s (48 atoms, 18 k-points, spin-polarised) to 5.0 min (48 atoms, 140 k-points) on 16 vCPUs, summing to 25 min.", "r²SCAN relaxation in a fixed cell, 15 runs (48 atoms, 18 k-points): from 30 s (4 steps) to 2.6 min (5 steps) on 16 vCPUs, summing to 16 min.", "Together these used 11 vCPU-hours.", "Its runs, timed or not, include those on the perfect crystal, but not any shared ones behind its elements' energies and its competing phases."]}}